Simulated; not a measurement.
{"formula": "Zr3AlN", "space_group": "Cmcm", "property": "core-level binding energy in X-ray photoemission", "of": {"line": "Al 2p3/2"}, "method": {"name": "HSE06 without the valence electrons' spin–orbit coupling, with a core electron lifted to the Fermi level on one atom in a supercell of 50 atoms, and the valence electrons relaxed (ΔSCF)", "program": "dft", "known_error": "In our tests without moments, this calculation in HSE06 missed 25 measured lines of B to Ti by 0.45 eV on average, mostly on the low side."}, "notes": ["The energies are the calculation's own, with no measured line to set their scale. In the supercell, the DFT code's search for a lower state of the electrons was off. Satellites, vibrations and surfaces are left out."], "values": {"binding_energy_from_the_fermi_level_eV": 71.55, "counted_from": "the Fermi level"}, "structure": {"cell": {"a": 3.37, "b": 11.54, "c": 8.996}, "sites": [["Zr", "4c", 0, 0.0451, 0.25], ["Zr", "8f", 0, 0.3733, 0.0422], ["Al", "4c", 0, 0.7474, 0.25], ["N", "4a", 0, 0, 0]], "relaxed_in": "r²SCAN", "starting_structure": "a calculated one from the Materials Project"}, "ground_state": {"method": "r²SCAN", "program": "dft", "energy_above_hull_meV_per_atom": 0, "magnetic_order": "none"}, "notes_on_the_results": {"notes": ["The same calculation in plain r²SCAN gives 73.06 eV. Part of that difference is the core's own, and alike in all of the element's crystals."]}, "run_times": {"this_property": ["HSE06 single point (10 atoms, 180 k-points): 2.3 min on 16 vCPUs (AMD EPYC).", "HSE06 ΔSCF core-level binding energy from a ground state and a spin-polarised core-hole run (50 atoms, 36 k-points): 46 min on 32 vCPUs (Intel Xeon).", "r²SCAN single point (10 atoms, 180 k-points): 6 s on 4 vCPUs (AMD EPYC).", "r²SCAN ΔSCF core-level binding energy from a ground state and a spin-polarised core-hole run (50 atoms, 36 k-points): 2.1 min on 16 vCPUs (AMD EPYC).", "Together these used 26 vCPU-hours."]}}